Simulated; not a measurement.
{"formula": "AgTeBr4", "space_group": "Cccm", "property": "orbital make-up of the electronic states", "method": {"name": "r²SCAN+rVV10, with Löwdin's projections of the states", "program": "our DFT code", "known_error": "In our tests on 61 crystals, our DFT code and VASP agreed within 0.05 eV on a centre and 1 point on a share nine times in ten, but another choice of orbitals often changes a share by 10 to 60% of itself, and typically moves a centre by 0.1 eV, or by 0.3 for an early metal's d and 0.7 for a metal's p."}, "notes": ["Our DFT code projects the states on free atoms' orbitals, made orthogonal by Löwdin's method, and our own script averages over energy, so counts and shares are approximate.", "A shell's centre is the mean energy of the middle 80% of its filled states, over all its element's atoms, and its marks are the means around their 10% and 90% points. Its count includes its share of the bonds, so a formally empty shell has one too.", "Energies are from the Fermi level, and states are counted down to −12 eV, or −17 for Te 5s, Te 5p and Br 4p. A shell may have gaps between its marks, so its centre is a mean and needn't be a level. Weight in a distant band can pull a mark far out, and the centre too.", "Densities of states are of both spins, and are converged to about 5%, except beside narrow peaks and in dips. Those at the Fermi level are averaged over about 0.1 eV, so beside a steep edge they take in its tail.", "The rest of the states lies in shells that aren't named, such as most elements' outer s, or in no orbital, as between the atoms. Most metals' empty p shells aren't projected on, so their neighbours' counts and shares take in part of that weight.", "These states are calculated without spin–orbit coupling, which would split Br 4p and Te 5p."], "caution": "The crystal's structure or ground state is in some doubt; see the notes after the results.", "structure": {"cell": {"a": 8.012, "b": 11.297, "c": 8.102}, "sites": [["Ag", "4a", 0, 0, 0.25], ["Te", "4e", 0.25, 0.25, 0], ["Br", "8h", 0, 0.2547, 0.25], ["Br", "8l", 0.2505, 0.0102, 0]], "relaxed_in": "r²SCAN+rVV10", "starting_structure": "a calculated one from the Alexandria database"}, "values": {"filled_shells": {"Ag 4d": {"electrons_per_atom": 9.9, "centre_eV": -2.65, "lower_mark_eV": -3.8, "upper_mark_eV": -1.0}, "Te 5s": {"electrons_per_atom": 1.9, "centre_eV": -11.71, "lower_mark_eV": -15.7, "upper_mark_eV": -5.3}, "Te 5p": {"electrons_per_atom": 3.2, "centre_eV": null, "lower_mark_eV": null, "upper_mark_eV": -0.7}, "Br 4p": {"electrons_per_atom": 5.3, "centre_eV": -3.03, "lower_mark_eV": -5.2, "upper_mark_eV": -1.2}}, "states_at_the_fermi_level_per_eV_per_atom": 0.15, "mean_states_per_eV_per_atom_in_ranges_from_the_fermi_level": {"−1.5 to 0 eV": 0.55, "−0.3 to 0 eV": 0.2, "0 to 0.3 eV": 0.15, "0 to 1.5 eV": 0.12}, "shares_at_the_fermi_level_percent": {"Te 5p": 47, "Br 4p": 40, "Ag 4d": 5, "Te 5s": 2, "the rest": 6}, "states_at_the_fermi_level_per_eV_per_atom_of_its_element": {"Ag 4d": 0.045, "Te 5s": 0.02, "Te 5p": 0.44, "Br 4p": 0.094}}, "ground_state": {"method": "r²SCAN+rVV10", "program": "our DFT code", "energy_above_hull_meV_per_atom": 45, "magnetic_order": "none"}, "notes_on_the_results": {"notes": ["Part of Te 5p lies far down, among the s bands, which pull its lower mark down to −10.1 eV, and can pull its centre too, which comes out at −4.48 eV, so neither is given as a value.", "Within 1.5 eV of the Fermi level the density of states, per eV and atom and averaged over about 0.1 eV, is highest (1.42) at −0.85 eV. It stays above half of that from −1.13 to −0.73 eV. Within 1.5 eV of the Fermi level it is lowest (0.006) at +1.25 eV.", "The remaining notes are on the crystal's structure and ground state.", "In our runs, under 1% of the halogen-rich crystals that began from a measured structure were metals without moments. So the real crystal may distort, split its valences or take moments, and have a gap, though HSE06 seldom opened one in such a metal's own structure."]}, "run_times": {"this_property": ["Our DFT code, r²SCAN+rVV10 single point with density of states (12 atoms, 180 k-points, 800-point k-mesh for the density of states): 46 s on 16 vCPUs (Intel Xeon)."]}}